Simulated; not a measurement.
{"formula": "Ba2AuAl3", "space_group": "Fmmm", "property": "plasma frequency and Fermi velocity", "method": {"name": "r²SCAN", "program": "The DFT code and BoltzTraP2 26.3.1", "known_error": "In our tests on 28 metals, its plasma frequencies missed the measured ones by 13% in the median and were mostly too high, most of all in the magnets Fe and FeSn, at 1.7 and 2.6 times the measured."}, "notes": ["BoltzTraP2 interpolated the bands from 5046 irreducible k-points. The sums over the Fermi surface are at 300 K, without spin–orbit coupling. The plasma frequency is Drude's, unscreened. All electrons are taken to have one mean free path λ, which isn't calculated. Correlations that make electrons heavier are left out."], "values": {"plasma_frequency_eV": 3.62, "rms_fermi_velocity_1e5_m_per_s": 4.08, "resistivity_times_mean_free_path_1e-16_ohm_m2": 18.1, "lowest_plasma_frequency_eV": 1.88, "highest_plasma_frequency_eV": 4.26, "resistivity_times_mean_free_path_along_best_axis_1e-16_ohm_m2": 13.8, "resistivity_times_mean_free_path_along_worst_axis_1e-16_ohm_m2": 42.1}, "structure": {"cell": {"a": 9.064, "b": 10.347, "c": 15.589}, "sites": [["Ba", "8f", 0.25, 0.25, 0.25], ["Ba", "8h", 0, 0.2421, 0], ["Au", "8i", 0, 0, 0.1659], ["Al", "8i", 0, 0, 0.3308], ["Al", "16n", 0.2491, 0, 0.0849]], "relaxed_in": "r²SCAN", "starting_structure": "a calculated one from the Alexandria database"}, "ground_state": {"method": "r²SCAN", "program": "dft", "energy_above_hull_meV_per_atom": 100, "magnetic_order": "none"}, "notes_on_the_results": {"notes": ["The plasma frequency is 4.26 eV along a, 4.20 along c and 1.88 along b, with a root mean square of 3.62. On their own k-mesh, these sums have 0.92 states per eV and atom at the Fermi level.", "The resistivity times λ is 13.8 × 10⁻¹⁶ Ω m² along a, 14.3 along c and 42.1 along b, with a harmonic mean of 18.1."]}, "run_times": {"this_property": ["r²SCAN single point with band energies, 15 runs (12 atoms, 147 k-points): from 9 s (bands at 45 k-points) to 82 s (bands at 1,262 k-points) on 16 vCPUs, summing to 10 min.", "BoltzTraP2, band interpolation and Boltzmann transport, 5 runs (12 atoms, 8 bands): from 3 s (45 irreducible k-points) to 16 s (1,815 irreducible k-points) on 4 vCPUs, summing to 34 s.", "BoltzTraP2, band interpolation and Boltzmann transport (12 atoms, 8 bands, 5,046 irreducible k-points): 88 s on 32 vCPUs (AMD EPYC).", "Together these used 3.5 vCPU-hours."]}}